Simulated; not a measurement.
{"formula": "HfSi2", "space_group": "Cmcm", "property": "Bader charges", "method": {"name": "r²SCAN, with Bader's analysis of the density", "program": "our DFT code", "known_error": "In our tests on over 100 crystals, our DFT code's and VASP's mean charges of an element differed by 0.01 e in the median, and by about 0.3 e at most, in perchlorates, where our DFT code's match a calculation with all the electrons."}, "notes": ["Sites are numbered by element in the order of the structure's list, and are given only where an element's atoms differ by 0.05 e or more.", "A Bader charge is not an oxidation state: in a salt it's usually smaller, and in an alloy it also counts how the atoms share the space.", "Our own script averages the atoms' charges, and gives any maximum of the density on a bond between two like atoms of a non-metal or metalloid to those atoms.", "Electrons between the atoms, as in an electride, count as an atom's unless the density has a maximum there.", "The values leave out spin–orbit coupling."], "values": {"mean_charges_e": {"Hf": 1.45, "Si": -0.73}, "charges_of_unlike_sites_e": {"Si1": -0.89, "Si2": -0.56}, "mean_basin_volumes_Å3": {"Hf": 13.4, "Si": 17.6}}, "structure": {"cell": {"a": 3.652, "b": 14.605, "c": 3.643}, "sites": [["Hf", "4c", 0, 0.1058, 0.25], ["Si", "4c", 0, 0.4469, 0.25], ["Si", "4c", 0, 0.7498, 0.25]], "relaxed_in": "r²SCAN", "starting_structure": "a measured one from the Crystallography Open Database"}, "ground_state": {"method": "r²SCAN", "program": "our DFT code", "energy_above_hull_meV_per_atom": 10, "magnetic_order": "none"}, "run_times": {"this_property": ["Our DFT code, r²SCAN single point with Bader charges (6 atoms, 896 k-points): 11 s on 4 vCPUs (AMD EPYC)."]}}